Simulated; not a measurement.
{"formula": "LuNiSi3", "space_group": "Cmmm", "property": "relaxed structure and ground state", "method": {"name": "BEEF-vdW", "program": "VASP 6.6.1", "in_general": "The crystal is relaxed with density functional theory in VASP, a plane-wave PAW code, using BEEF-vdW, a nonlocal van der Waals functional that was trained on molecules, solids and surfaces, with spin. DFT starts from a learned potential's guess (PET-MAD or PET-OMat) where that lies near the starting structure, and from the starting structure too where the guess goes far. A few collinear magnetic orders are tried wherever a moment survives, and the relaxation keeps the starting symmetry unless such an order lowers it. All this is at 0 K, for perfectly ordered crystals, without zero-point energy, spin–orbit coupling or a Hubbard U. VASP gives the energies, forces and stresses, and our own optimiser moves the atoms and the cell, with the stress corrected for the finite cutoff."}, "structure": {"cell": {"a": 3.901, "b": 20.915, "c": 3.893}, "sites": [["Lu", "4i", 0, 0.1694, 0], ["Ni", "4j", 0, 0.3884, 0.5], ["Si", "4i", 0, 0.4439, 0], ["Si", "4j", 0, 0.0562, 0.5], ["Si", "4j", 0, 0.2814, 0.5]], "relaxed_in": "BEEF-vdW", "starting_structure": "a calculated one, made by putting other elements into a structure from the Materials Project or the Crystallography Open Database and relaxing it with the learned potential PET-OMat", "before_relaxation": {"space_group": "Cmmm", "cell": {"a": 3.9, "b": 20.85, "c": 3.896}, "sites": [["Lu", "4i", 0, 0.1686, 0], ["Ni", "4j", 0, 0.3879, 0.5], ["Si", "4i", 0, 0.4437, 0], ["Si", "4j", 0, 0.0565, 0.5], ["Si", "4j", 0, 0.2814, 0.5]]}}, "values": {"volume_Å3_per_atom": 15.88, "density_g_per_cm3": 6.65, "formation_energy_eV_per_atom": -0.594, "band_gap_eV": 0.0, "magnetic_order": "none"}, "notes_on_the_results": {"notes": ["Relaxed LuNiSi₃: space group Cmmm, 10 atoms in the primitive cell, 15.88 Å³ per atom, 6.65 g/cm³", "Neighbours: Lu has 10 Si at 2.94 to 3.07 Å and 4 Ni at 3.01 Å. Ni has 5 Si (1 at 2.24 and 4 at 2.27 Å) and 4 Lu at 3.01 Å. Si1 has 2 Ni at 2.27 Å, 1 Si at 2.35 Å and 2 Lu at 3.07 Å [4 more Si at 2.76 Å]. Si2 has 2 Ni at 2.27 Å, 1 Si at 2.35 Å and 2 Lu at 3.06 Å [4 more Si at 2.76 Å]. Si3 has 1 Ni at 2.24 Å, 2 Si at 2.35 Å and 6 Lu (4 at 2.94 and 2 at 3.05 Å). The shortest Lu–Lu distance is 3.89 Å and Ni–Ni 3.89 Å.", "Formation energy: −0.594 eV per atom, from hcp Lu (space group P6_3/mmc), ferromagnetic fcc Ni (space group Fm-3m) and Si (space group Fd-3m).", "Magnetism: no moments. No lower state came from starting with parallel spins.", "Band gap (BEEF-vdW): none, so it is a metal. The density of states at the Fermi level, averaged over about 0.1 eV, is 0.23 per eV per atom."]}, "run_times": {"this_calculation": ["The learned potential PET-OMat, first guess at the structure, which DFT may not use (10 atoms): 8 s on 4 vCPUs (AMD EPYC).", "VASP, BEEF-vdW single point, 4 runs (10 atoms): from 5.2 min (30 k-points, spin-polarised, light settings) to 23 min (160 k-points, spin-polarised, light settings) on 16 vCPUs (AMD EPYC), summing to 51 min.", "The learned potential PET-OMat, finite-difference Hessian to precondition DFT's relaxation, 2 runs (10 atoms): 8 to 9 s each on 4 vCPUs (Intel Xeon).", "VASP, BEEF-vdW relaxation, 2 runs (10 atoms): 12 min (280 k-points, 3 steps) and 13 min (120 k-points, 4 steps) on 16 vCPUs.", "VASP, BEEF-vdW single point with band energies (10 atoms, 280 k-points, bands at 150 k-points): 3.4 min on 16 vCPUs (Intel Xeon).", "Together these used 21 vCPU-hours."]}}